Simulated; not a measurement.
{"material": "amorphous Ti₀.₈Hf₀.₂O₂ on monolayer MoS₂", "family": "amorphous insulators on monolayer channels", "design": {"channel": "MoS2", "host": "Ti", "guest": "Hf", "share": 0.2, "nitrogen": 0}, "what": "one periodic stack of amorphous Ti₀.₈Hf₀.₂O₂ and monolayer MoS₂, with two interfaces", "formula": "Hf8Mo12Ti32H8O84S24", "method": "A stack is periodic, with one perfect trigonal prismatic sheet of 12 formula units between the two faces of a film of the insulator. The film was melted and quenched alone by the learned potential PET-MAD, with every mass set to 25 u, and four hydrogens on each face, which extra anions balance (two H₂O in an oxide). Restraints kept it within 21 Å, the anions apart, and each hydrogen on an anion near its face. That potential, with D3's dispersion, laid the sheet on the film and set the stack's height. Then r²SCAN+rVV10 relaxed its atoms for up to about eight steps at Γ, and r²SCAN at one other k-point lined up the sheet and the film's middle by the potentials at their atoms. The insulator's edges are medians over 6 cells of the glass alone, which PET-MAD quenched and r²SCAN relaxed. They are from PBE0 with 1/ε∞ of exact exchange, in one snapshot of PET-MAD's zero-point and 300 K vibrations. The sheet is cut from the 2H crystal, as r²SCAN+rVV10 relaxes that. Its edges are the free sheet's in HSE06, each moved as spin–orbit coupling moves r²SCAN's. The code is our DFT code, but for the crystal, the spin–orbit shifts and the glass's ε∞, which are VASP's.", "check_against_measurements": {"summary": "This method failed its check, against 20 barriers for holes by photoemission on MoS₂ and WS₂ of one or more layers. A change of insulator was 1.31 eV off (root mean square), where 0.5 was allowed and predicting no change gives 1.28. The values were 1.0 eV off, and the worst, one each of TiO₂ and ZnO, 2.5 eV. Three changes of channel on silica were 0.95 eV off, against 0.57. Six conduction edges by internal photoemission were from 0.4 eV too low to 1.4 eV too high. These figures are from before hydrogen was tethered to the anions in the melt. The channel's gap, which the barrier for electrons subtracts, is unchecked, as are the density, the permittivity and the bonds.", "properties": {}}, "caveats": ["The barriers rest on the dipoles of the film's faces, which the potential and the assumed amount of hydrogen set, and the standard errors leave that out. The potential feels no long-range field, and nothing keeps a film unpolarised. So a stack's barriers are for the film's middle, between faces whose own can differ by 2 eV. An insulator that is grown on a sheet may meet it quite differently, and its screening of the sheet's gap isn't included.", "A stack has a gap if r²SCAN gives it over 0.3 eV at its one k-point. The others are averaged in, and the mean is unsound if they are the majority.", "By our own rule, a cell is partly crystallised if its cations' strongest Bragg peak is over half a perfect crystal's. Glassy ones have 0.15 to 0.4 of it, and some lie between.", "The hybrid's gaps of these glasses can miss those of real films by about 2 eV either way. Silica's is 9.9 eV against a measured 8.9 (Afanas'ev and Stesmans, 2000).", "The quick quench leaves defects in some films, such as molecules of water, or silicon with under four anions."], "against_photoemission": "This very pair wasn't compared. In the check's TiO₂ on monolayer MoS₂, the barrier for holes is within 0.1 eV of one group's measured value. In the check's TiO₂ on multilayer MoS₂, the barrier for holes is 2.49 eV above one group's measured value. Those two groups' measurements conflict by about 2.5 eV, once the calculated change with thickness is allowed for. This design may miss by another amount.", "this_stack": {"electron_barrier_ev": 1.535, "hole_barrier_ev": 1.183, "r2scan_gap_at_one_k_point_ev": 2.142}, "mean_of_all_stacks": {"electron_barrier_ev": 0.654, "hole_barrier_ev": 2.063, "percent_with_a_gap": 100.0}, "partly_crystallised": false, "strongest_bragg_peak_of_the_cations": 0.198, "closest_pair_across_without_hydrogen": {"atoms": "S–O", "angstrom": 3.07}, "hydrogens_on_no_anion": 0, "oxygens_with_two_or_more_hydrogens": 1, "quench_ps": 14.4, "structure_from_learned_potential": {"lattice_angstrom": [[11.0, 0.0, 0.0], [-5.5, 9.526, 0.0], [0.0, 0.0, 26.402]], "sites_fractional": [["Mo", 0.1534, 0.6656, 0.0553], ["S", 0.8184, 0.3303, 0.997], ["S", 0.8193, 0.3307, 0.1144], ["Mo", 0.3197, 0.9983, 0.0548], ["S", 0.9863, 0.6666, 0.9972], ["S", 0.9871, 0.6656, 0.1144], ["Mo", 0.1538, 0.1648, 0.055], ["S", 0.8202, 0.8308, 0.9963], ["S", 0.8189, 0.8315, 0.1142], ["Mo", 0.3208, 0.4979, 0.0549], ["S", 0.9869, 0.1649, 0.9961], ["S", 0.9869, 0.1646, 0.1138], ["Mo", 0.4851, 0.8298, 0.0544], ["S", 0.1534, 0.498, 0.9966], ["S", 0.1538, 0.4983, 0.1138], ["Mo", 0.4862, 0.3311, 0.055], ["S", 0.1526, 0.998, 0.9962], ["S", 0.1542, 0.9993, 0.1141], ["Mo", 0.653, 0.6647, 0.0551], ["S", 0.3202, 0.3312, 0.9961], ["S", 0.3201, 0.3317, 0.1138], ["Mo", 0.8199, 0.9975, 0.0548], ["S", 0.4869, 0.6639, 0.9959], ["S", 0.4862, 0.6649, 0.1136], ["Mo", 0.6517, 0.1648, 0.0551], ["S", 0.319, 0.8313, 0.9959], ["S", 0.3205, 0.8322, 0.1137], ["Mo", 0.8196, 0.498, 0.0556], ["S", 0.4861, 0.1651, 0.996], ["S", 0.4857, 0.1649, 0.1138], ["Mo", 0.9868, 0.8325, 0.0557], ["S", 0.6537, 0.4982, 0.9964], ["S", 0.6524, 0.4981, 0.1141], ["Mo", 0.9858, 0.3306, 0.0553], ["S", 0.6529, 0.9981, 0.996], ["S", 0.6508, 0.9972, 0.1123], ["O", 0.8862, 0.8024, 0.3488], ["O", 0.329, 0.912, 0.6588], ["O", 0.5044, 0.9048, 0.5801], ["O", 0.9432, 0.5612, 0.3878], ["Ti", 0.1104, 0.0956, 0.75], ["Ti", 0.4916, 0.9621, 0.5188], ["O", 0.0497, 0.9298, 0.7775], ["O", 0.2547, 0.265, 0.4765], ["Ti", 0.4158, 0.3732, 0.7272], ["O", 0.7089, 0.7976, 0.2621], ["Ti", 0.7554, 0.3647, 0.3161], ["O", 0.6272, 0.1386, 0.6461], ["Hf", 0.1145, 0.8421, 0.6592], ["Ti", 0.9047, 0.0316, 0.5577], ["Ti", 0.4486, 0.4463, 0.4669], ["O", 0.8469, 0.1432, 0.4343], ["Ti", 0.9148, 0.4978, 0.8396], ["O", 0.5071, 0.3337, 0.677], ["Ti", 0.4931, 0.9271, 0.648], ["O", 0.6676, 0.3664, 0.376], ["O", 0.74, 0.0015, 0.3344], ["O", 0.2486, 0.442, 0.8292], ["Ti", 0.1176, 0.4125, 0.3145], ["O", 0.6316, 0.1017, 0.8211], ["O", 0.6147, 0.6253, 0.3401], ["Ti", 0.738, 0.8239, 0.3417], ["O", 0.4764, 0.3621, 0.5337], ["O", 0.4437, 0.7269, 0.6633], ["O", 0.3163, 0.9369, 0.7873], ["O", 0.5654, 0.6189, 0.5175], ["Ti", 0.1416, 0.1628, 0.636], ["O", 0.7218, 0.949, 0.6546], ["O", 0.1672, 0.5329, 0.6373], ["Ti", 0.0412, 0.9, 0.4111], ["O", 0.9947, 0.1491, 0.7041], ["O", 0.7955, 0.5349, 0.3023], ["O", 0.7999, 0.3863, 0.4653], ["Ti", 0.6589, 0.318, 0.6638], ["O", 0.9921, 0.6332, 0.6317], ["O", 0.9087, 0.3453, 0.8071], ["O", 0.7803, 0.0285, 0.2187], ["Ti", 0.7944, 0.8268, 0.657], ["O", 0.6858, 0.753, 0.7288], ["O", 0.0294, 0.6363, 0.5129], ["Ti", 0.6853, 0.0027, 0.4117], ["O", 0.9475, 0.9415, 0.6149], ["O", 0.1796, 0.6486, 0.4256], ["O", 0.415, 0.5107, 0.5992], ["O", 0.046, 0.0622, 0.4021], ["O", 0.1499, 0.8567, 0.3694], ["O", 0.5692, 0.4868, 0.764], ["O", 0.878, 0.3693, 0.6546], ["O", 0.6757, 0.2166, 0.2708], ["O", 0.2263, 0.1561, 0.5773], ["Ti", 0.4907, 0.0113, 0.7704], ["Hf", 0.8833, 0.5254, 0.5727], ["Ti", 0.3227, 0.5234, 0.6515], ["O", 0.8983, 0.6476, 0.8044], ["O", 0.8959, 0.3604, 0.5549], ["O", 0.1321, 0.9349, 0.4737], ["Ti", 0.5132, 0.7394, 0.7289], ["Ti", 0.9754, 0.2604, 0.7579], ["Hf", 0.8053, 0.1452, 0.2801], ["O", 0.6425, 0.1395, 0.4947], ["Ti", 0.2404, 0.5613, 0.7862], ["O", 0.4116, 0.6891, 0.3804], ["O", 0.5414, 0.9257, 0.7232], ["O", 0.0262, 0.2516, 0.2649], ["Hf", 0.7653, 0.588, 0.3786], ["Ti", 0.3684, 0.7037, 0.4482], ["O", 0.1179, 0.6108, 0.8169], ["O", 0.7218, 0.3922, 0.8294], ["O", 0.6868, 0.4227, 0.6057], ["O", 0.465, 0.2377, 0.4547], ["O", 0.5489, 0.1827, 0.7434], ["O", 0.6812, 0.6754, 0.6228], ["O", 0.1361, 0.8569, 0.5827], ["O", 0.1425, 0.5919, 0.3113], ["O", 0.9469, 0.4949, 0.9059], ["O", 0.8171, 0.8798, 0.5153], ["O", 0.7797, 0.0908, 0.565], ["Ti", 0.6188, 0.2431, 0.4355], ["O", 0.3956, 0.4133, 0.3975], ["Ti", 0.3328, 0.1859, 0.5194], ["O", 0.3668, 0.0318, 0.5272], ["O", 0.9042, 0.3305, 0.3212], ["O", 0.4086, 0.7247, 0.7872], ["O", 0.9019, 0.7605, 0.6932], ["Hf", 0.7694, 0.6195, 0.747], ["Ti", 0.8463, 0.2307, 0.5075], ["O", 0.033, 0.3862, 0.4701], ["Ti", 0.0385, 0.5317, 0.6794], ["Ti", 0.7497, 0.7078, 0.4886], ["O", 0.1541, 0.0369, 0.6834], ["O", 0.3491, 0.5455, 0.4707], ["Ti", 0.721, 0.2889, 0.7759], ["Hf", 0.0805, 0.2361, 0.4382], ["O", 0.0088, 0.1994, 0.6102], ["Ti", 0.1222, 0.6806, 0.3648], ["O", 0.0443, 0.18, 0.7984], ["O", 0.1094, 0.705, 0.7177], ["O", 0.5422, 0.8811, 0.4616], ["O", 0.7107, 0.8413, 0.4073], ["Hf", 0.8341, 0.1587, 0.6516], ["Ti", 0.4194, 0.5407, 0.3523], ["Hf", 0.1166, 0.8005, 0.8008], ["O", 0.6344, 0.5463, 0.44], ["O", 0.1194, 0.8325, 0.8733], ["O", 0.2941, 0.2233, 0.7634], ["Ti", 0.5818, 0.5326, 0.575], ["O", 0.7969, 0.1922, 0.7311], ["O", 0.1261, 0.363, 0.377], ["O", 0.9897, 0.1633, 0.5093], ["O", 0.2629, 0.3286, 0.6689], ["O", 0.3014, 0.4656, 0.2981], ["O", 0.8863, 0.7321, 0.4384], ["O", 0.0997, 0.4457, 0.7349], ["O", 0.591, 0.0948, 0.3943], ["Ti", 0.1793, 0.8413, 0.5204], ["O", 0.7818, 0.6135, 0.5385], ["Ti", 0.9878, 0.5165, 0.457], ["O", 0.3785, 0.5357, 0.7244], ["O", 0.7696, 0.4393, 0.7242], ["O", 0.3156, 0.7907, 0.5034], ["H", 0.7422, 0.0277, 0.1857], ["H", 0.7377, 0.8776, 0.2377], ["H", 0.0772, 0.2241, 0.2427], ["H", 0.7224, 0.7244, 0.2481], ["H", 0.0324, 0.502, 0.9187], ["H", 0.1414, 0.7995, 0.9035], ["H", 0.1899, 0.3396, 0.8271], ["H", 0.6174, 0.1199, 0.8556]]}, "structure_after_r2scan": {"lattice_angstrom": [[11.0, 0.0, 0.0], [-5.5, 9.526, 0.0], [0.0, 0.0, 26.402]], "sites_fractional": [["Mo", 0.119, 0.6763, 0.0589], ["S", 0.7851, 0.3422, 0.9997], ["S", 0.7859, 0.3424, 0.118], ["Mo", 0.2861, 0.0094, 0.0586], ["S", 0.9525, 0.6768, 0.9998], ["S", 0.9526, 0.6761, 0.1181], ["Mo", 0.1197, 0.1762, 0.0585], ["S", 0.7865, 0.8426, 0.9994], ["S", 0.7859, 0.8426, 0.1176], ["Mo", 0.2869, 0.5092, 0.059], ["S", 0.9529, 0.1761, 0.9992], ["S", 0.9532, 0.1762, 0.1175], ["Mo", 0.4517, 0.8415, 0.0583], ["S", 0.1206, 0.5094, 0.0004], ["S", 0.1192, 0.509, 0.1179], ["Mo", 0.4528, 0.3426, 0.0587], ["S", 0.1193, 0.0092, 0.9994], ["S", 0.1198, 0.0098, 0.1178], ["Mo", 0.6195, 0.676, 0.0585], ["S", 0.2865, 0.3428, 0.9995], ["S", 0.2862, 0.3423, 0.118], ["Mo", 0.7864, 0.0094, 0.0583], ["S", 0.4527, 0.6753, 0.9994], ["S", 0.4532, 0.6762, 0.1179], ["Mo", 0.619, 0.1765, 0.0586], ["S", 0.2852, 0.8422, 0.9994], ["S", 0.286, 0.8426, 0.1177], ["Mo", 0.7863, 0.5094, 0.0588], ["S", 0.4525, 0.1762, 0.9994], ["S", 0.4524, 0.176, 0.1178], ["Mo", 0.9529, 0.8429, 0.0588], ["S", 0.6197, 0.5092, 0.9995], ["S", 0.6195, 0.5095, 0.1178], ["Mo", 0.9521, 0.3421, 0.0586], ["S", 0.619, 0.0093, 0.9994], ["S", 0.6181, 0.0088, 0.1167], ["O", 0.89, 0.7967, 0.3474], ["O", 0.3404, 0.9095, 0.6573], ["O", 0.5168, 0.9001, 0.5783], ["O", 0.9512, 0.5545, 0.3865], ["Ti", 0.1224, 0.0938, 0.7497], ["Ti", 0.5002, 0.9568, 0.5174], ["O", 0.0575, 0.9273, 0.7775], ["O", 0.2658, 0.2618, 0.4771], ["Ti", 0.4284, 0.3727, 0.7261], ["O", 0.7024, 0.7876, 0.2617], ["Ti", 0.7607, 0.3567, 0.3152], ["O", 0.6378, 0.1365, 0.6443], ["Hf", 0.1263, 0.841, 0.658], ["Ti", 0.9174, 0.0296, 0.5567], ["Ti", 0.458, 0.4459, 0.4672], ["O", 0.8588, 0.1387, 0.4337], ["Ti", 0.928, 0.5004, 0.8391], ["O", 0.52, 0.3403, 0.6743], ["Ti", 0.5054, 0.9249, 0.646], ["O", 0.675, 0.3609, 0.3755], ["O", 0.7503, 0.9967, 0.3348], ["O", 0.2618, 0.4406, 0.8282], ["Ti", 0.1261, 0.4073, 0.313], ["O", 0.6332, 0.1052, 0.8184], ["O", 0.6199, 0.6155, 0.3402], ["Ti", 0.7407, 0.8158, 0.3413], ["O", 0.4891, 0.361, 0.5326], ["O", 0.4544, 0.7257, 0.6625], ["O", 0.325, 0.9452, 0.7781], ["O", 0.5774, 0.6183, 0.5176], ["Ti", 0.1523, 0.1609, 0.6353], ["O", 0.7312, 0.9477, 0.6539], ["O", 0.1778, 0.5319, 0.6372], ["Ti", 0.0475, 0.894, 0.4094], ["O", 0.0046, 0.146, 0.704], ["O", 0.8018, 0.5275, 0.3014], ["O", 0.8089, 0.3804, 0.4637], ["Ti", 0.6696, 0.3162, 0.6634], ["O", 0.0023, 0.6309, 0.6316], ["O", 0.9205, 0.3462, 0.8066], ["O", 0.7755, 0.0185, 0.2182], ["Ti", 0.8057, 0.8261, 0.6567], ["O", 0.6967, 0.7524, 0.7285], ["O", 0.0396, 0.6314, 0.5121], ["Ti", 0.6966, 0.9981, 0.4114], ["O", 0.9587, 0.9417, 0.615], ["O", 0.1877, 0.6452, 0.4241], ["O", 0.4277, 0.5079, 0.5996], ["O", 0.0572, 0.0597, 0.4015], ["O", 0.1532, 0.8495, 0.3669], ["O", 0.5825, 0.4856, 0.7628], ["O", 0.8879, 0.3664, 0.6531], ["O", 0.6831, 0.2076, 0.2702], ["O", 0.2379, 0.1536, 0.577], ["Ti", 0.5012, 0.0202, 0.7646], ["Hf", 0.8953, 0.5233, 0.5719], ["Ti", 0.3337, 0.5216, 0.6509], ["O", 0.9134, 0.6493, 0.8039], ["O", 0.9039, 0.3564, 0.5536], ["O", 0.139, 0.9257, 0.4718], ["Ti", 0.5237, 0.7392, 0.7281], ["Ti", 0.986, 0.2571, 0.7572], ["Hf", 0.8136, 0.1385, 0.2799], ["O", 0.6531, 0.1327, 0.4933], ["Ti", 0.2498, 0.5584, 0.7852], ["O", 0.4202, 0.6831, 0.379], ["O", 0.5536, 0.9266, 0.7217], ["O", 0.0326, 0.2438, 0.2638], ["Hf", 0.772, 0.5814, 0.3777], ["Ti", 0.3769, 0.7002, 0.4465], ["O", 0.1279, 0.6085, 0.8159], ["O", 0.7337, 0.3951, 0.8276], ["O", 0.6993, 0.422, 0.6049], ["O", 0.4732, 0.2267, 0.4548], ["O", 0.5675, 0.193, 0.7374], ["O", 0.6939, 0.6747, 0.6221], ["O", 0.1414, 0.852, 0.5816], ["O", 0.152, 0.5869, 0.3094], ["O", 0.9539, 0.508, 0.9066], ["O", 0.8355, 0.8781, 0.5137], ["O", 0.79, 0.0849, 0.5629], ["Ti", 0.6286, 0.2371, 0.4344], ["O", 0.3995, 0.4048, 0.3981], ["Ti", 0.3459, 0.1833, 0.5188], ["O", 0.3746, 0.0256, 0.5273], ["O", 0.9111, 0.325, 0.3204], ["O", 0.4148, 0.723, 0.7852], ["O", 0.9134, 0.7597, 0.6927], ["Hf", 0.7827, 0.6209, 0.7469], ["Ti", 0.8571, 0.2267, 0.5062], ["O", 0.0428, 0.3824, 0.4686], ["Ti", 0.0471, 0.5295, 0.6787], ["Ti", 0.7596, 0.7046, 0.4876], ["O", 0.1645, 0.0342, 0.6827], ["O", 0.3578, 0.5435, 0.4708], ["Ti", 0.7358, 0.293, 0.7749], ["Hf", 0.094, 0.2345, 0.4375], ["O", 0.0186, 0.1972, 0.6098], ["Ti", 0.1288, 0.6744, 0.3631], ["O", 0.0554, 0.1779, 0.7979], ["O", 0.1196, 0.7031, 0.7176], ["O", 0.5503, 0.8749, 0.4605], ["O", 0.7179, 0.8333, 0.4076], ["Hf", 0.8446, 0.1568, 0.651], ["Ti", 0.4245, 0.5313, 0.352], ["Hf", 0.1316, 0.8006, 0.7974], ["O", 0.6414, 0.5403, 0.4395], ["O", 0.1534, 0.8401, 0.8696], ["O", 0.3069, 0.2209, 0.7624], ["Ti", 0.5953, 0.53, 0.5748], ["O", 0.8073, 0.1904, 0.7305], ["O", 0.1352, 0.3622, 0.376], ["O", 0.0032, 0.1625, 0.5085], ["O", 0.2713, 0.326, 0.6692], ["O", 0.3091, 0.4566, 0.2972], ["O", 0.8937, 0.7243, 0.4368], ["O", 0.1108, 0.4426, 0.7342], ["O", 0.6015, 0.0889, 0.3931], ["Ti", 0.1876, 0.8368, 0.5192], ["O", 0.793, 0.6098, 0.5373], ["Ti", 0.9969, 0.5126, 0.4556], ["O", 0.3915, 0.5351, 0.7234], ["O", 0.7862, 0.4436, 0.7227], ["O", 0.3243, 0.7869, 0.5018], ["H", 0.7221, 0.0169, 0.1889], ["H", 0.7307, 0.8673, 0.2372], ["H", 0.0842, 0.2129, 0.2432], ["H", 0.7118, 0.7124, 0.2471], ["H", 0.0285, 0.4988, 0.9223], ["H", 0.1501, 0.7919, 0.9002], ["H", 0.2002, 0.3384, 0.8279], ["H", 0.6126, 0.1199, 0.8526]]}, "definitions": "The barrier for holes is the channel's valence edge less the insulator's, and that for electrons is the insulator's conduction edge less the channel's. By our own rule, the glass's valence edge passes over one filled level for every 20 anions, which in oxides usually puts it 0.2 to 0.7 eV under the highest, and with nitrogen can put it further. Its conduction edge passes over up to as many empty levels that are spread over fewer than ten atoms.", "run_times": ["r²SCAN and HSE06 on the channel in our DFT code, 2 runs (3 to 12 atoms): 8 to 30 s each on 16 vCPUs (AMD EPYC, Intel Xeon).", "melt, quench and vibrations of the glass with PET-MAD, 6 runs (105 atoms): 1,801 to 2,863 s each on 4 vCPUs (AMD EPYC).", "r²SCAN relaxation of the glass in our DFT code, 6 runs (105 atoms): 238 to 705 s each on 16 vCPUs (AMD EPYC, Intel Xeon).", "levels of the glass in our DFT code, once with HSE06 and twice with dielectric-dependent PBE0, 6 runs (105 atoms): 349 to 1,155 s each on 16 vCPUs (AMD EPYC, Intel Xeon).", "melt and quench of the film with PET-MAD, 16 runs (132 atoms): 1,575 to 3,360 s each on 4 vCPUs (AMD EPYC).", "relaxation of the sheet on the film with PET-MAD and D3, 16 runs (168 atoms): 433 to 799 s each on 4 vCPUs (AMD EPYC).", "r²SCAN+rVV10 relaxation of the stack in our DFT code, 16 runs (168 atoms): 80 to 182 s each on 16 vCPUs (AMD EPYC, Intel Xeon)."]}